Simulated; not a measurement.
{"formula": "La2Ga6Sn", "space_group": "P-3m1", "property": "optical response and colour of a metal", "method": {"name": "r²SCAN", "program": "dft", "known_error": "In our tests on 21 metals, its reflectance near 633 nm missed the measured one by 4 percentage points in the median, but by 19 to 28 in copper, TiN and AuAl₂, and in an earlier test by 38 in VN."}, "notes": ["The spectrum is that of independent particles, without local fields or spin–orbit coupling. The free electrons' damping isn't calculated, but taken as 0.1 eV. The transitions between bands are smeared by 0.1 eV, and their lifetimes, which would smooth peaks and dips, are left out.", "A reflectance is a flat surface's at normal incidence, and the colour is that of its mirror reflection in daylight. They and ε are means over polarisations. The film is free-standing and has that mean ε, and the sunlight is AM1.5G. The sphere is far smaller than the wavelength, and a value for a range is a mean over photon energy. The dip is the lowest clear local minimum from 390 to 750 nm, and its place is only rough.", "r²SCAN misplaces the f levels of La, so the transitions from or to them are unreliable.", "The lowest plasmon is taken as the first energy at which ε₁ rises through zero with an ε₂ under 2, or under 5 if that zero is sharp. The strongest peak of energy loss can lie far higher. Over 8 eV ε₁ often grazes zero, so the plasmon can be many eV wide, and another zero could have counted. Its energy hasn't been tested against measurement.", "The remaining notes are on the crystal's structure and ground state.", "r²SCAN puts grey tin, the reference for Sn, about 0.1 eV per atom too far below white tin, the metal (against the real difference in Mehl et al., arXiv:2010.07168). So a metal's formation energy can be about 0.1 eV too high for each Sn atom, as our fit to measured intermetallics also finds, with a wide scatter. That changes its energy above the hull only where elemental Sn is a competing phase."], "structure": {"cell": {"a": 6.21, "c": 5.819}, "sites": [["La", "2d", "1/3", "2/3", 0.1445], ["Ga", "6i", 0.1859, 0.8141, 0.6507], ["Sn", "1a", 0, 0, 0]], "relaxed_in": "r²SCAN", "starting_structure": "a calculated one from the Alexandria database"}, "values": {"unscreened_plasma_energy_of_free_electrons_eV": 4.66, "least_unscreened_plasma_energy_over_polarisations_eV": 4.26, "polarisation_of_plasmon_and_onset": "across c", "lowest_plasmon_eV": 13.31, "interband_onset_eV": null, "reflectance_percent": {"450 nm": 61, "550 nm": 66, "633 nm": 68, "650 nm": 68}, "permittivity_at_633_nm": {"ε1": -11, "ε2": 29}, "dip_in_reflectance": {"wavelength_nm": 460, "reflectance_percent": 61}, "interband_ε2": {"0.5 eV": 105, "0.75 eV": 66, "1 eV": 56, "1.25 eV": 41, "1.5 eV": 39, "2 eV": 28, "3 eV": 19, "5 eV": 5.9}, "plasmonic_quality_−ε1/ε2_at_633_nm": 0.38, "colour_CIELAB": {"L*": 85, "a*": 1, "b*": 4, "C*": 4}, "sunlight_absorbed_by_an_opaque_piece_percent": 32, "daylight_through_a_10_nm_film_percent": 16, "width_of_hyperbolic_range_eV": 0.0, "absorption_of_a_small_sphere_in_water_um2_per_um3": {"400 to 700 nm": 11, "700 to 1350 nm": 3.2}, "mean_interband_ε2_from_800_to_2500_nm": 57}, "ground_state": {"method": "r²SCAN", "program": "dft", "energy_above_hull_meV_per_atom": 80, "magnetic_order": "none"}, "notes_on_the_results": {"notes": ["The free electrons' plasma energy is 4.66 eV (4.8 across c and 4.3 along c). The plasmon is given for light polarised across c, where the crystal conducts best. With the transitions between bands, the lowest plasmon lies at 13.31 eV, where that polarisation's ε₁ rises through zero and ε₂, with the free electrons' part, is 0.20.", "For light polarised across c, the ε₂ of the transitions between bands is already over 1 at 0.3 eV, the lowest energy that is looked at, so no onset is given. A clear window, in which it stays under 1 just above the plasmon, is looked for only where the plasmon lies under 5 eV.", "At 633 nm, depending on the polarisation, it reflects 70% across c and 62% along c, a contrast of 8 points.", "The absorption of a small sphere of it in water has no strong, clear peak between 0.5 and 5 eV, but rises to 67 μm² per μm³ by 5 eV. The sphere's plasmon needs ε₁ near −3.5 and a small ε₂.", "From 0.72 eV to 1.58 eV, ε₁ is negative for one polarisation and positive for another. But to count as hyperbolic it has to be larger in size than ε₂ in both, and no such range is 0.05 eV wide. Within that stretch it comes nearest at 0.92 eV, where ε is −30 + 66i across c and 13 + 48i along c."]}, "run_times": {"this_property": ["r²SCAN single point with independent-particle optics (9 atoms, 384 k-points, 138 bands, k·p interpolation between the k-points): 2.0 min on 4 vCPUs (AMD EPYC)."]}}